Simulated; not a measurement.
{"material": "amorphous Ge₁₆Se₇₅Te₉", "nominal_atomic_percent": {"Ge": 16.0, "Se": 75.0, "Te": 9.0}, "how_its_cells_were_made": "A learned potential (a NEP) cooled 6 melts of about 100 atoms (starting temperature 1200 K) at 0.7 K/ps, under 0.3 GPa, and another, PET-MAD, annealed them. VASP, in r²SCAN+rVV10 without spin, then relaxed each glass's atoms and volume at 0 K. The melts were cooled under a load, which was chosen to bring six trial glasses near their measured densities. So fast a quench leaves more disorder than a real glass has, and the composition may really crystallise or unmix.", "cells": 6, "density": {"method": "The volume that VASP's r²SCAN+rVV10 gave after the learned potential's quench.", "known_error": "It was about 4% under the measured density in 32 chalcogenide glasses and films.", "g_per_cm3": 4.37}, "thermal_conductivity": {"method": "Calculated by the harmonic theory of Allen and Feldman, in r²SCAN+rVV10 without spin, by our plane-wave PAW DFT code. That relaxed each cell's atoms again at its volume, to 0.003 eV/Å, and found its force constants by perturbation theory, at 300 eV and Γ. They were interpolated to 4×4×4 wavevectors, with the long-ranged forces of the Born charges. Those forces are left out in cell 6, where the filled and empty levels at that k-point, which may be a defect's, lie within 0.5 eV, and the levels there are smeared by 0.05 eV. A mode's diffusivity sums its couplings to the others by the heat flux, and we gave that sum's delta function a Gaussian's standard deviation of 0.35 to 0.36 meV, which is four spacings of the lower half of the modes. The modes have Bose–Einstein statistics, and the structure is frozen at every temperature. Anharmonicity, the long free paths of sound waves, any electrons' heat and a film's interfaces are left out.", "known_error": "It usually reads low, and it failed its check on changes. For about 35 chalcogenide glasses and films at room temperature, it gave a median of about 0.75 of the measured value, and 0.6 to 1.15 for eight in ten. Most bulk selenides read about 0.7, as did Ge₂Sb₂Te₅, the best-measured film, while one laboratory's films and two Te-rich glasses mostly read high. It followed the changes among bulk Ge–Ga–Se glasses, but among like tellurides it did worse than assuming none. Other temperatures are unchecked, and many such glasses soften or crystallise below 600 K.", "numerical_tests": "In tests on about ten chalcogenide cells, another k-point moved the value at 300 K by up to 4%, and the recommended 500 eV by about 1% at most. Leaving out the Born charges' forces lowered it by 2 to 6%. VASP's force constants, with our own sum, gave 7% more in one cell. Twice the atoms moved GeSe₂'s by −1 ± 3%.", "cautions": ["Some of these results are doubtful; see the notes after them."], "at_300_k_w_per_m_k": 0.132, "its_standard_error_over_the_cells": 0.004, "by_cell_at_300_k_w_per_m_k": {"1": 0.14, "2": 0.137, "3": 0.143, "4": 0.12, "5": 0.126, "6": 0.126}, "thermal_diffusivity_at_300_k_mm2_per_s": 0.105, "by_temperature_w_per_m_k": {"100 K": 0.121, "150 K": 0.127, "200 K": 0.13, "250 K": 0.131, "300 K": 0.132, "400 K": 0.133, "500 K": 0.133, "600 K": 0.133}, "notes_on_the_results": {"cautions": ["In cell 6, some interpolated modes away from Γ are imaginary, and are left out."]}}, "minimum_thermal_conductivity": {"method": "Cahill and Pohl's formula, for comparison, with the speeds of sound from Voigt's averages of VASP's r²SCAN+rVV10 elastic constants. For those a learned potential proposed how the ions follow a strain.", "known_error": "It reads high. For about 35 chalcogenides, the value at 300 K was a median 1.3 times the measured one, and 1.1 to 2.1 for eight in ten. Such cells' Young's moduli average about 14% under the measured ones, so the speeds are probably a little low.", "longitudinal_and_transverse_speeds_km_per_s": [2.08, 1.13], "at_300_k_w_per_m_k": 0.24, "at_high_temperature_w_per_m_k": 0.24}, "thermodynamics": {"method": "Our harmonic sums over the same r²SCAN+rVV10 modes of our DFT code, at constant volume.", "known_error": "They weren't checked against measurements. They leave out anharmonicity, expansion, the glass transition and the configurational entropy.", "heat_capacity_j_per_g_k": {"100 K": 0.214, "150 K": 0.253, "200 K": 0.272, "250 K": 0.282, "300 K": 0.288, "400 K": 0.294, "500 K": 0.297, "600 K": 0.299}, "vibrational_entropy_at_300_k_j_per_k_and_mole_of_atoms": 42.9, "zero_point_energy_mev_per_atom": 25.8}, "vibrations": {"method": "Our sums over the same harmonic r²SCAN+rVV10 modes and Allen–Feldman diffusivities of our DFT code, with the cells pooled. A participation ratio is 1 where all atoms share a mode's energy equally.", "known_error": "They weren't checked against measurements. In four cells of various glasses, VASP's wavenumbers agreed within about 5 cm⁻¹ (root mean square). So small a cell describes the lowest band poorly, and overstates a localised mode's participation ratio.", "columns": ["per cent of the modes", "their mean diffusivity in mm²/s", "per cent of the conductivity at 300 K", "their mean participation ratio at Γ", "per cent of the infrared intensity at Γ, by the Born charges of cells 1, 2, 3, 4 and 5"], "by_wavenumber_per_cm": {"0 to 20": [3.6, 0.398, 14.2, 0.36, 0.2], "20 to 40": [10.1, 0.255, 25.7, 0.46, 1.0], "40 to 60": [11.7, 0.184, 21.4, 0.45, 2.2], "60 to 80": [10.9, 0.136, 14.7, 0.43, 3.0], "80 to 100": [10.0, 0.104, 10.4, 0.4, 3.5], "100 to 120": [9.0, 0.069, 6.1, 0.34, 5.2], "120 to 140": [5.6, 0.036, 2.0, 0.22, 3.5], "140 to 160": [1.1, 0.013, 0.1, 0.12, 0.7], "160 to 180": [1.3, 0.003, 0.0, 0.05, 2.1], "180 to 200": [5.3, 0.012, 0.6, 0.1, 3.9], "200 to 220": [3.9, 0.01, 0.3, 0.07, 5.7], "220 to 240": [4.7, 0.009, 0.4, 0.07, 8.0], "240 to 260": [6.8, 0.023, 1.4, 0.13, 25.6], "260 to 280": [8.0, 0.021, 1.4, 0.13, 16.7], "280 to 300": [5.5, 0.019, 0.9, 0.12, 12.3], "300 to 320": [2.5, 0.017, 0.4, 0.08, 5.4], "320 to 340": [0.1, 0.005, 0.0, 0.05, 0.9]}}, "dielectric_response": {"method": "Perturbation theory in r²SCAN+rVV10 by our DFT code, on one shifted k-point, with the ions' part from the harmonic modes at Γ. One soft mode can dominate that part in a cell, so these are medians over cells 1, 2, 3, 4 and 5.", "known_error": "These weren't checked against measurements, and defect levels in a quenched cell's gap can inflate them. In 99 chalcogenide cells the electronic constant was a median 6% above that of a method in VASP, and the static one 9%. In cells 1, 2, 4 and 5, the program warned that the k-points may be too few for this response.", "electronic_dielectric_constant": 7.66, "static_dielectric_constant": 10.8, "mean_born_charges_e": {"Ge": 2.45, "Se": -0.61, "Te": 0.63}}, "run_times": ["r²SCAN+rVV10 relaxation, perturbation theory with a field and Allen–Feldman sums in our DFT code, 5 runs (100 atoms): 1,012 to 1,249 s each on 16 vCPUs (AMD EPYC).", "r²SCAN+rVV10 relaxation, perturbation theory and Allen–Feldman sums in our DFT code (100 atoms): 1,059 s on 16 vCPUs (AMD EPYC)."]}